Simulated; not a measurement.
{"formula": "VCuSn4", "space_group": "P4/mcc", "property": "electric field gradients and quadrupole couplings", "method": {"name": "r²SCAN", "program": "dft", "known_error": "In our tests on 74 crystals, none a known magnet or with a U, 83 quadrupole couplings lay typically 10% from the measured ones, but small ones can be far off, and in four salts with nearly degenerate d orbitals Fe's Mössbauer splittings were mostly 1.6 to 3 times too large."}, "notes": ["The gradients are for atoms at rest. Vzz is the tensor's principal value of largest size. A coupling is the size of eQVzz/h, for the isotope's tabulated quadrupole moment Q (Stone, IAEA, INDC(NDS)-0833, 2021).", "Spin–orbit coupling is left out, which can move the gradients at and beside Sn. In our tests it moved some heavy elements' by next to nothing, and Bi's in Bi₂Se₃ by over half.", "The gradients are those of the magnetic state, whose order, uneven filling of the orbitals or slight distortion can give a site a gradient or an asymmetry that the structure's symmetry forbids. Where it makes a site's atoms differ, the largest is given. An NQR line leaves out the hyperfine field of that order, which would split it.", "The remaining notes are on the crystal's structure and ground state.", "r²SCAN puts grey tin, the reference for Sn, about 0.1 eV per atom too far below white tin, the metal (against the real difference in Mehl et al., arXiv:2010.07168). So a metal's formation energy can be about 0.1 eV too high for each Sn atom, as our fit to measured intermetallics also finds, with a wide scatter. That changes its energy above the hull only where elemental Sn is a competing phase."], "caution": "Some of these results are doubtful; see the notes after them.", "values": {"sites": {"V": {"Vzz_1e21_V_per_m2": -4.12, "asymmetry": 0.0, "isotope": "51V", "quadrupole_coupling_size_MHz": 5.19, "highest_NQR_line_MHz": 1.11}, "Cu": {"Vzz_1e21_V_per_m2": -1.41, "asymmetry": 0.0, "Vzz_axis": "along c (towards a neighbouring Cu)", "isotope": "63Cu", "quadrupole_coupling_size_MHz": 7.5, "highest_NQR_line_MHz": 3.75}, "Sn": {"Vzz_1e21_V_per_m2": -15.9, "asymmetry": 0.45}}}, "structure": {"cell": {"a": 6.735, "c": 5.432}, "sites": [["V", "2a", 0, 0, 0.25], ["Cu", "2c", 0.5, 0.5, 0.25], ["Sn", "8m", 0.1568, 0.337, 0]], "relaxed_in": "r²SCAN", "starting_structure": "a calculated one from the Alexandria database"}, "ground_state": {"method": "r²SCAN", "program": "dft", "energy_above_hull_meV_per_atom": 115, "magnetic_order": "antiferromagnetic"}, "notes_on_the_results": {"notes": ["By Löwdin's projections, Cu's d orbitals hold 9.74 electrons, and dxy + dx²−y² − (dxz + dyz)/2 − dz² is −0.02, with z along the axis of Vzz. These counts move charge from anions to cations, so they compare only between sites with like neighbours, and to about 0.03 electron. A positive imbalance makes Vzz more positive, but uneven p orbitals, which aren't counted, often outweigh it.", "At V and Sn, a coarser mesh of k-points may change the gradient by up to a quarter, or by 0.04 × 10²¹ V/m² where it is small.", "The remaining notes are on the crystal's structure and ground state.", "Only some starts reach its moments, and DFT often gives such a metal moments that the real one lacks, so this one's may not be real."]}, "run_times": {"this_property": ["r²SCAN single point with electric field gradients, 2 runs (12 atoms, spin-polarised): 39 s (360 k-points) and 87 s (768 k-points) on 16 vCPUs (AMD EPYC).", "r²SCAN single point (12 atoms, 360 k-points, spin-polarised): 65 s on 16 vCPUs (AMD EPYC).", "Together these used 51 vCPU-minutes."]}}